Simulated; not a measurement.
{"material": "LaAlO₃/YGaO₃ on YGaO₃(001)", "family": "junctions of perovskite oxides", "design": {"substrate": "YGaO3", "face": "001", "first": "LaAlO3", "second": "YGaO3"}, "junction": "LaAlO₃/YGaO₃ on YGaO₃(001)", "structure": "perovskite", "substrate": "YGaO₃", "face": "(001)", "method": {"program": "dft", "version": "0.2.0 for most permittivities and relaxations of superlattices", "settings": "PAW at 520 eV. Each layer is relaxed in r²SCAN as a strained bulk crystal. Its band edges are those of a dielectric-dependent hybrid, which is PBE0 with its share of exact exchange set once to the inverse of the layer's electronic permittivity in r²SCAN. r²SCAN adds the shifts from a finer k-mesh and from spin–orbit coupling. The potentials at the atoms of an r²SCAN superlattice line up the two layers, whose middles are held while the interfaces relax, and the barriers are the mean of its two interfaces'."}, "check_against_measurements": {"summary": "The barrier for holes was compared with five measured junctions (Schafranek et al., 2011; Treske et al., 2015; Baniecki et al., 2017; Kim et al., 2019; Hoffmann et al., 2026), which are too few for a verdict. Two of the five are photoemission values that their authors think 0.3 and 0.4 eV too small, and two more junctions were left out since laboratories disagree. Its mean error was 0.58 eV in a value, more than the measured values' mean size of 0.34 eV, and 0.43 eV in a change between two junctions, which beats predicting no change (0.73 eV) only through one of the five. Two barriers calculated as 1.1 eV were measured as 0.16 and 0.30 eV, and one calculated as −0.54 eV as 0.15 eV. HSE06, which hadn't been chosen beforehand, did better on the same five, with 0.37 eV in a value and 0.16 eV in a change. The barrier for electrons did worse than predicting no change, with a mean error of 1.2 eV on six junctions, whose values were derived from valence offsets and gaps, or from tunnelling fits that their authors call underestimates (Kim et al., 2017 and 2019; Cho et al., 2021). Alloys and the gaps are unchecked.", "properties": {"barrier for holes": {"bar": "missed, with too few cases, an error in a change of 0.43 eV, against a bar of 0.35 and 0.73 for predicting no change, and an error in a value of 0.58 eV, against a bar of 0.17", "least_change_taken_as_resolved": "0.75 eV"}}, "failed": {"barrier for electrons": "an error in a change of 0.83 eV, against a bar of 0.13 and 0.27 for predicting no change"}}, "warnings": "An alloy is one small ordered cell, the interfaces are undoped, and the atoms don't vibrate. Whether a layer could be grown, or would relax its strain, separate or take another structure, is untested. Each bulk layer keeps a centre of inversion, so a ferroelectric is calculated unpolarised. The superlattice's free planes can polarise. In five junctions with a titanate, barring their moves in the plane changed the r²SCAN line-up by up to 0.05 eV. Relaxed in the DFT code's r²SCAN, eleven alloys' lattice constants lay from 0.1% below to 0.8% above the interpolated ones, so an alloy's strains can be out by that much. Two B cations in equal amounts are in rock-salt order, whose gap may be far from a random alloy's. The layers share an AO plane at one interface and a BO₂ plane at the other, and the barriers are the mean of the two. Those planes leave no charge even where the cations' valences differ, so any electron gas is left out.", "definitions": "The barrier for electrons is the second layer's conduction edge less the first's, and that for holes is the first's valence edge less the second's. Of the four methods, the last is the result, and the only one that the check against measurements speaks of. The substrate only sets the lattice in the plane. Strain is positive under tension, against a lattice that in an alloy is interpolated linearly between calculated ones.", "barriers_from_the_first_layer_into_the_second_eV": {"r²SCAN": {"electrons": 0.499, "holes": 0.188}, "HSE06": {"electrons": 0.614, "holes": 0.166}, "dielectric-dependent hybrid": {"electrons": 0.617, "holes": 0.231}, "that hybrid with spin–orbit coupling": {"electrons": 0.614, "holes": 0.226}}, "calculated_alignment": "straddling (type I)", "layers": [{"material": "LaAlO₃", "is_an_ordered_model_of_an_alloy": false, "strains_along_the_cell_vectors_in_the_plane_percent": [0.21, 0.21], "principal_strains_in_the_plane_percent": [0.21, 0.21], "strain_along_the_growth_percent": -0.26, "mean_bonds_A": {"Al–O": 1.904}, "mean_B_O_B_angles_degrees": {"in the plane": 171.6, "across the plane": 168.2}, "electronic_permittivity_r2scan": 4.4, "share_of_exact_exchange": 0.227, "orbitals_of_the_edges_r2scan": {"valence": {"O 2p": 0.941, "La 5d": 0.05}, "conduction": {"O 2s": 0.063, "O 2p": 0.018, "La 5d": 0.89, "La 4f": 0.028}}, "gap_eV": {"r²SCAN": 4.21, "HSE06": 5.108, "dielectric-dependent hybrid": 5.65, "that hybrid with spin–orbit coupling": 5.652}, "structure_before_relaxing_A": {"symbols": ["O", "O", "O", "O", "O", "O", "O", "O", "O", "O", "O", "O", "Al", "Al", "Al", "Al", "La", "La", "La", "La"], "cell": [[5.374, 0.0, 0.0], [0.0, 5.374, 0.0], [0.0, 0.0, 7.574682]], "positions": [[1.20915, 1.47785, -0.189378], [3.89615, 1.20915, 0.189378], [1.47785, 4.16485, -0.189378], [4.16485, 3.89615, 0.189378], [0.268685, 0.0, 1.893671], [2.418315, 2.687, 1.893671], [1.20915, 1.47785, 3.976719], [3.89615, 1.20915, 3.597963], [1.47785, 4.16485, 3.976719], [4.16485, 3.89615, 3.597963], [-0.268685, 0.0, 5.681012], [2.955685, 2.687, 5.681012], [0.0, 0.0, 0.0], [2.687, 2.687, 0.0], [0.0, 0.0, 3.787341], [2.687, 2.687, 3.787341], [2.687, 0.0, 1.893671], [0.0, 2.687, 1.893671], [2.687, 0.0, 5.681012], [0.0, 2.687, 5.681012]]}, "structure_after_relaxing_A": {"symbols": ["O", "O", "O", "O", "O", "O", "O", "O", "O", "O", "O", "O", "Al", "Al", "Al", "Al", "La", "La", "La", "La"], "cell": [[5.374, 0.0, 0.0], [0.0, 5.374, 0.0], [0.0, 0.0, 7.563925]], "positions": [[1.343263, 1.343741, 7.42405], [4.030263, 1.343259, 0.139875], [1.343737, 4.030741, 7.42405], [4.030737, 4.030259, 0.139875], [0.194821, 2.8e-05, 1.890981], [2.492179, 2.687028, 1.890981], [1.343263, 1.343741, 3.921837], [4.030263, 1.343259, 3.642088], [1.343737, 4.030741, 3.921837], [4.030737, 4.030259, 3.642088], [5.179179, -2.8e-05, 5.672944], [2.881821, 2.686972, 5.672944], [0.0, -0.0, 0.0], [2.687, 2.687, 0.0], [0.0, -0.0, 3.781962], [2.687, 2.687, 3.781962], [2.69104, -0.00011, 1.890981], [-0.00404, 2.68689, 1.890981], [2.68296, 0.00011, 5.672944], [0.00404, 2.68711, 5.672944]]}}, {"material": "YGaO₃", "is_an_ordered_model_of_an_alloy": false, "strains_along_the_cell_vectors_in_the_plane_percent": [0.0, 0.0], "principal_strains_in_the_plane_percent": [0.0, 0.0], "strain_along_the_growth_percent": -0.26, "mean_bonds_A": {"Ga–O": 1.982}, "mean_B_O_B_angles_degrees": {"in the plane": 147.1, "across the plane": 145.4}, "electronic_permittivity_r2scan": 4.2, "share_of_exact_exchange": 0.238, "orbitals_of_the_edges_r2scan": {"valence": {"O 2p": 0.959, "Ga 3d": 0.035}, "conduction": {"O 2s": 0.299, "O 2p": 0.12, "Ga 4s": 0.414, "Y 4s": 0.011, "Y 5s": 0.154}}, "gap_eV": {"r²SCAN": 4.897, "HSE06": 5.888, "dielectric-dependent hybrid": 6.498, "that hybrid with spin–orbit coupling": 6.492}, "structure_before_relaxing_A": {"symbols": ["O", "O", "O", "O", "O", "O", "O", "O", "O", "O", "O", "O", "Ga", "Ga", "Ga", "Ga", "Y", "Y", "Y", "Y"], "cell": [[5.374, 0.0, 0.0], [0.0, 5.374, 0.0], [0.0, 0.0, 7.6]], "positions": [[1.20915, 1.47785, -0.19], [3.89615, 1.20915, 0.19], [1.47785, 4.16485, -0.19], [4.16485, 3.89615, 0.19], [0.268701, 0.0, 1.9], [2.418299, 2.687, 1.9], [1.20915, 1.47785, 3.99], [3.89615, 1.20915, 3.61], [1.47785, 4.16485, 3.99], [4.16485, 3.89615, 3.61], [-0.268701, 0.0, 5.7], [2.955701, 2.687, 5.7], [0.0, 0.0, 0.0], [2.687, 2.687, 0.0], [0.0, 0.0, 3.8], [2.687, 2.687, 3.8], [2.687, 0.0, 1.9], [0.0, 2.687, 1.9], [2.687, 0.0, 5.7], [0.0, 2.687, 5.7]]}, "structure_after_relaxing_A": {"symbols": ["O", "O", "O", "O", "O", "O", "O", "O", "O", "O", "O", "O", "Ga", "Ga", "Ga", "Ga", "Y", "Y", "Y", "Y"], "cell": [[5.374, 0.0, 0.0], [0.0, 5.374, 0.0], [0.0, 0.0, 7.580195]], "positions": [[1.070983, 1.611332, 7.168324], [3.757983, 1.075668, 0.411871], [1.616017, 4.298332, 7.168324], [4.303017, 3.762668, 0.411871], [0.562986, 0.175404, 1.895049], [2.124014, 2.862404, 1.895049], [1.070983, 1.611332, 4.201968], [3.757983, 1.075668, 3.378226], [1.616017, 4.298332, 4.201968], [4.303017, 3.762668, 3.378226], [4.811014, -0.175404, 5.685146], [3.249986, 2.511596, 5.685146], [0.0, -0.0, -0.0], [2.687, 2.687, -0.0], [0.0, 0.0, 3.790097], [2.687, 2.687, 3.790097], [2.760204, -0.308534, 1.895049], [-0.073204, 2.378466, 1.895049], [2.613796, 0.308534, 5.685146], [0.073204, 2.995534, 5.685146]]}}], "superlattice": {"thicknesses_A": {"LaAlO₃": 20.8, "YGaO₃": 24.6}, "atoms_held": [1, 3, 6, 8, 11, 14, 17, 20, 23, 26, 29, 31, 34, 36, 39, 42, 45, 48, 51, 53, 56, 59, 63, 66, 70, 73, 76, 79, 82, 85, 89, 92, 95, 98, 102, 105, 108, 111, 115, 118], "structure_before_relaxing_A": {"symbols": ["O", "O", "O", "O", "O", "O", "O", "O", "O", "O", "O", "O", "O", "O", "O", "O", "O", "O", "O", "O", "O", "O", "O", "O", "O", "O", "O", "O", "O", "O", "O", "O", "O", "Al", "Al", "Al", "Al", "Al", "Al", "Al", "Al", "Al", "Al", "Al", "La", "La", "La", "La", "La", "La", "La", "La", "La", "La", "La", "O", "O", "O", "O", "O", "O", "O", "O", "O", "O", "O", "O", "O", "O", "O", "O", "O", "O", "O", "O", "O", "O", "O", "O", "O", "O", "O", "O", "O", "O", "O", "O", "O", "O", "O", "O", "O", "O", "O", "Ga", "Ga", "Ga", "Ga", "Ga", "Ga", "Ga", "Ga", "Ga", "Ga", "Ga", "Ga", "Ga", "Y", "Y", "Y", "Y", "Y", "Y", "Y", "Y", "Y", "Y", "Y", "Y", "Y"], "cell": [[5.374, 0.0, 0.0], [0.0, 5.374, 0.0], [0.0, 0.0, 45.436428]], "positions": [[1.343263, 1.343741, 45.296553], [1.343263, 1.343741, 7.42405], [1.343263, 1.343741, 14.987975], [4.030263, 1.343259, 7.7038], [4.030263, 1.343259, 15.267725], [1.343737, 4.030741, 45.296553], [1.343737, 4.030741, 7.42405], [1.343737, 4.030741, 14.987975], [4.030737, 4.030259, 7.7038], [4.030737, 4.030259, 15.267725], [0.194821, 2.8e-05, 1.890981], [0.194821, 2.8e-05, 9.454906], [0.194821, 2.8e-05, 17.018831], [2.492179, 2.687028, 1.890981], [2.492179, 2.687028, 9.454906], [2.492179, 2.687028, 17.018831], [1.343263, 1.343741, 3.921837], [1.343263, 1.343741, 11.485762], [1.343263, 1.343741, 19.049687], [4.030263, 1.343259, 3.642088], [4.030263, 1.343259, 11.206013], [4.030263, 1.343259, 18.769938], [1.343737, 4.030741, 3.921837], [1.343737, 4.030741, 11.485762], [1.343737, 4.030741, 19.049687], [4.030737, 4.030259, 3.642088], [4.030737, 4.030259, 11.206013], [4.030737, 4.030259, 18.769938], [5.179179, 5.373972, 5.672944], [5.179179, 5.373972, 13.236869], [2.881821, 2.686972, 5.672944], [2.881821, 2.686972, 13.236869], [2.881821, 2.686972, 20.800794], [-0.0, -0.0, 0.0], [-0.0, -0.0, 7.563925], [-0.0, -0.0, 15.12785], [2.687, 2.687, 7.563925], [2.687, 2.687, 15.12785], [-0.0, -0.0, 3.781962], [-0.0, -0.0, 11.345887], [-0.0, -0.0, 18.909812], [2.687, 2.687, 3.781962], [2.687, 2.687, 11.345887], [2.687, 2.687, 18.909812], [2.69104, 5.37389, 1.890981], [2.69104, 5.37389, 9.454906], [2.69104, 5.37389, 17.018831], [5.36996, 2.68689, 1.890981], [5.36996, 2.68689, 9.454906], [5.36996, 2.68689, 17.018831], [2.68296, 0.00011, 5.672944], [2.68296, 0.00011, 13.236869], [0.00404, 2.68711, 5.672944], [0.00404, 2.68711, 13.236869], [0.00404, 2.68711, 20.800794], [1.070983, 1.611332, 22.283972], [1.070983, 1.611332, 29.864167], [1.070983, 1.611332, 37.444362], [3.757983, 1.075668, 23.107714], [3.757983, 1.075668, 30.687909], [3.757983, 1.075668, 38.268104], [3.757983, 1.075668, 0.411871], [1.616017, 4.298332, 22.283972], [1.616017, 4.298332, 29.864167], [1.616017, 4.298332, 37.444362], [4.303017, 3.762668, 23.107714], [4.303017, 3.762668, 30.687909], [4.303017, 3.762668, 38.268104], [4.303017, 3.762668, 0.411871], [0.562986, 0.175404, 24.590892], [0.562986, 0.175404, 32.171087], [0.562986, 0.175404, 39.751282], [2.124014, 2.862404, 24.590892], [2.124014, 2.862404, 32.171087], [2.124014, 2.862404, 39.751282], [1.070983, 1.611332, 26.897811], [1.070983, 1.611332, 34.478006], [1.070983, 1.611332, 42.058201], [3.757983, 1.075668, 26.074069], [3.757983, 1.075668, 33.654264], [3.757983, 1.075668, 41.234459], [1.616017, 4.298332, 26.897811], [1.616017, 4.298332, 34.478006], [1.616017, 4.298332, 42.058201], [4.303017, 3.762668, 26.074069], [4.303017, 3.762668, 33.654264], [4.303017, 3.762668, 41.234459], [4.811014, 5.198596, 20.800794], [4.811014, 5.198596, 28.380989], [4.811014, 5.198596, 35.961184], [4.811014, 5.198596, 43.541379], [3.249986, 2.511596, 28.380989], [3.249986, 2.511596, 35.961184], [3.249986, 2.511596, 43.541379], [-0.0, -0.0, 22.695843], [-0.0, -0.0, 30.276038], [-0.0, -0.0, 37.856233], [2.687, 2.687, 22.695843], [2.687, 2.687, 30.276038], [2.687, 2.687, 37.856233], [2.687, 2.687, 0.0], [-0.0, -0.0, 26.48594], [-0.0, -0.0, 34.066135], [-0.0, -0.0, 41.64633], [2.687, 2.687, 26.48594], [2.687, 2.687, 34.066135], [2.687, 2.687, 41.64633], [2.760204, 5.065466, 24.590892], [2.760204, 5.065466, 32.171087], [2.760204, 5.065466, 39.751282], [5.300796, 2.378466, 24.590892], [5.300796, 2.378466, 32.171087], [5.300796, 2.378466, 39.751282], [2.613796, 0.308534, 20.800794], [2.613796, 0.308534, 28.380989], [2.613796, 0.308534, 35.961184], [2.613796, 0.308534, 43.541379], [0.073204, 2.995534, 28.380989], [0.073204, 2.995534, 35.961184], [0.073204, 2.995534, 43.541379]]}, "structure_after_relaxing_A": {"symbols": ["O", "O", "O", "O", "O", "O", "O", "O", "O", "O", "O", "O", "O", "O", "O", "O", "O", "O", "O", "O", "O", "O", "O", "O", "O", "O", "O", "O", "O", "O", "O", "O", "O", "Al", "Al", "Al", "Al", "Al", "Al", "Al", "Al", "Al", "Al", "Al", "La", "La", "La", "La", "La", "La", "La", "La", "La", "La", "La", "O", "O", "O", "O", "O", "O", "O", "O", "O", "O", "O", "O", "O", "O", "O", "O", "O", "O", "O", "O", "O", "O", "O", "O", "O", "O", "O", "O", "O", "O", "O", "O", "O", "O", "O", "O", "O", "O", "O", "Ga", "Ga", "Ga", "Ga", "Ga", "Ga", "Ga", "Ga", "Ga", "Ga", "Ga", "Ga", "Ga", "Y", "Y", "Y", "Y", "Y", "Y", "Y", "Y", "Y", "Y", "Y", "Y", "Y"], "cell": [[5.374, 0.0, 0.0], [0.0, 5.374, 0.0], [0.0, 0.0, 45.436428]], "positions": [[1.098341, 1.55782, 45.070812], [1.343263, 1.343741, 7.42405], [1.360583, 1.328635, 14.977317], [4.030263, 1.343259, 7.7038], [4.044787, 1.362785, 15.280782], [1.517957, 4.29614, 45.072632], [1.343737, 4.030741, 7.42405], [1.322923, 4.013272, 14.96614], [4.030737, 4.030259, 7.7038], [4.0139, 4.047893, 15.272996], [0.266151, 0.03734, 1.856559], [0.194821, 2.8e-05, 9.454906], [0.24096, 0.003246, 17.02337], [2.417616, 2.71425, 1.893826], [2.492179, 2.687028, 9.454906], [2.441292, 2.720649, 17.027552], [1.366068, 1.313926, 3.949743], [1.343263, 1.343741, 11.485762], [1.283634, 1.425977, 19.114929], [4.042155, 1.347317, 3.627354], [4.030263, 1.343259, 11.206013], [3.957947, 1.279648, 18.688137], [1.319931, 4.0038, 3.94845], [1.343737, 4.030741, 11.485762], [1.478287, 4.182612, 19.171854], [4.020543, 4.035633, 3.625519], [4.030737, 4.030259, 11.206013], [4.127765, 3.95738, 18.69084], [5.167241, 5.372448, 5.672711], [5.179179, 5.373972, 13.236869], [2.892265, 2.686433, 5.673545], [2.881821, 2.686972, 13.236869], [3.021451, 2.54786, 20.772841], [-0.040728, 0.043685, -0.065159], [0.0, 0.0, 7.563925], [0.006684, -0.001795, 15.127476], [2.687, 2.687, 7.563925], [2.677931, 2.691418, 15.126543], [0.009888, -0.009775, 3.778705], [0.0, 0.0, 11.345887], [-0.018659, 0.026118, 18.913894], [2.677808, 2.677826, 3.791363], [2.687, 2.687, 11.345887], [2.712938, 2.724052, 18.909962], [2.694416, 5.326786, 1.904858], [2.69104, 5.37389, 9.454906], [2.692569, 5.366485, 17.021864], [5.360856, 2.634027, 1.902094], [5.36996, 2.68689, 9.454906], [5.361323, 2.672681, 16.991832], [2.684718, -0.006062, 5.678615], [2.68296, 0.00011, 13.236869], [0.003525, 2.681119, 5.678049], [0.00404, 2.68711, 13.236869], [0.028334, 2.821825, 20.771352], [1.138044, 1.556222, 22.394802], [1.070983, 1.611332, 29.864167], [1.072457, 1.613156, 37.440134], [3.812079, 1.094684, 23.080422], [3.757983, 1.075668, 30.687909], [3.759128, 1.082659, 38.266755], [3.832433, 1.123965, 0.20682], [1.670181, 4.321715, 22.32079], [1.616017, 4.298332, 29.864167], [1.614806, 4.300433, 37.439896], [4.31894, 3.760885, 23.087501], [4.303017, 3.762668, 30.687909], [4.301504, 3.768983, 38.266819], [4.2733, 3.862007, 0.209547], [0.563729, 0.152249, 24.619443], [0.562986, 0.175404, 32.171087], [0.565621, 0.184008, 39.745743], [2.140243, 2.870942, 24.605927], [2.124014, 2.862404, 32.171087], [2.119547, 2.871767, 39.741693], [1.070519, 1.613459, 26.896929], [1.070983, 1.611332, 34.478006], [1.066093, 1.626531, 42.050139], [3.760608, 1.077133, 26.067984], [3.757983, 1.075668, 33.654264], [3.753342, 1.080891, 41.231405], [1.615446, 4.293722, 26.915971], [1.616017, 4.298332, 34.478006], [1.617435, 4.311951, 42.055679], [4.304276, 3.762193, 26.074115], [4.303017, 3.762668, 33.654264], [4.305803, 3.771232, 41.233317], [4.92505, 5.353682, 20.78303], [4.808686, 5.19866, 28.38374], [4.811014, 5.198596, 35.961184], [4.863286, 5.241751, 43.529235], [3.253969, 2.509231, 28.383438], [3.249986, 2.511596, 35.961184], [3.208784, 2.546593, 43.492203], [0.042092, -0.030016, 22.714812], [0.0, 0.0, 30.276038], [0.001189, 0.004078, 37.854273], [2.68397, 2.675128, 22.719588], [2.687, 2.687, 30.276038], [2.686194, 2.691854, 37.851427], [2.712146, 2.738385, -0.064238], [0.001047, -0.006745, 26.496135], [0.0, 0.0, 34.066135], [0.008079, 0.010221, 41.641239], [2.693413, 2.693943, 26.494056], [2.687, 2.687, 34.066135], [2.672386, 2.695519, 41.622854], [2.769493, 5.078834, 24.570612], [2.760204, 5.065466, 32.171087], [2.76297, 5.073951, 39.748211], [5.31445, 2.365486, 24.610144], [5.300796, 2.378466, 32.171087], [5.295332, 2.384429, 39.750459], [2.656787, 0.23426, 20.747086], [2.613206, 0.30904, 28.383208], [2.613796, 0.308534, 35.961184], [2.63202, 0.310072, 43.540494], [0.077238, 2.995347, 28.384585], [0.073204, 2.995534, 35.961184], [0.055513, 2.999067, 43.538125]]}}, "run_times": ["r²SCAN relaxation of a strained layer in the DFT code, 4 runs (20 atoms): 26 to 78 s each on 16 vCPUs (AMD EPYC, Intel Xeon).", "r²SCAN bands and permittivity of a strained layer in the DFT code, 2 runs (20 atoms): 72 to 87 s each on 16 vCPUs (Intel Xeon).", "r²SCAN, HSE06, dielectric-dependent hybrid and spin–orbit levels of a strained layer in the DFT code, 2 runs (20 atoms): 77 to 136 s each on 16 vCPUs (AMD EPYC, Intel Xeon).", "r²SCAN relaxation of the superlattice (120 atoms): 165 s on 16 vCPUs (Intel Xeon)."]}